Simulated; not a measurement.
{"material": "amorphous Y₀.₇Pr₀.₃O₁.₅ on monolayer MoS₂", "family": "amorphous insulators on monolayer channels", "design": {"channel": "MoS2", "host": "Y", "guest": "Pr", "share": 0.3, "nitrogen": 0}, "what": "one periodic stack of amorphous Y₀.₇Pr₀.₃O₁.₅ and monolayer MoS₂, with two interfaces", "formula": "Mo12Pr12Y28H8O64S24", "method": "A stack is periodic, with one perfect trigonal prismatic sheet of 12 formula units between the two faces of a film of the insulator. The film was melted and quenched alone by the learned potential PET-MAD, with every mass set to 25 u, and four hydrogens on each face, which extra anions balance (two H₂O in an oxide). Restraints kept it within 21 Å, the anions apart, and each hydrogen on an anion near its face. That potential, with D3's dispersion, laid the sheet on the film and set the stack's height. Then r²SCAN+rVV10 relaxed its atoms for up to about eight steps at Γ, and r²SCAN at one other k-point lined up the sheet and the film's middle by the potentials at their atoms. The insulator's edges are medians over 6 cells of the glass alone, which PET-MAD quenched and r²SCAN relaxed. They are from PBE0 with 1/ε∞ of exact exchange, in one snapshot of PET-MAD's zero-point and 300 K vibrations. The sheet is cut from the 2H crystal, as r²SCAN+rVV10 relaxes that. Its edges are the free sheet's in HSE06, each moved as spin–orbit coupling moves r²SCAN's. The code is our DFT code, but for the crystal, the spin–orbit shifts and the glass's ε∞, which are VASP's.", "check_against_measurements": {"summary": "This method failed its check, against 20 barriers for holes by photoemission on MoS₂ and WS₂ of one or more layers. A change of insulator was 1.31 eV off (root mean square), where 0.5 was allowed and predicting no change gives 1.28. The values were 1.0 eV off, and the worst, one each of TiO₂ and ZnO, 2.5 eV. Three changes of channel on silica were 0.95 eV off, against 0.57. Six conduction edges by internal photoemission were from 0.4 eV too low to 1.4 eV too high. These figures are from before hydrogen was tethered to the anions in the melt. The channel's gap, which the barrier for electrons subtracts, is unchecked, as are the density, the permittivity and the bonds.", "properties": {}}, "known_limit": "Where our DFT code holds a lanthanide's 4f shell in the core, it uses pslibrary's PAW files with an added f projector. That projector was set by agreement with VASP, so a repeat in VASP isn't wholly independent.", "caveats": ["The barriers rest on the dipoles of the film's faces, which the potential and the assumed amount of hydrogen set, and the standard errors leave that out. The potential feels no long-range field, and nothing keeps a film unpolarised. So a stack's barriers are for the film's middle, between faces whose own can differ by 2 eV. An insulator that is grown on a sheet may meet it quite differently, and its screening of the sheet's gap isn't included.", "A stack has a gap if r²SCAN gives it over 0.3 eV at its one k-point. The others are averaged in, and the mean is unsound if they are the majority.", "The learned potential treated Pr as La. DFT has Pr with its 4f shell in the core, so the edges leave out any 4f levels.", "By our own rule, a cell is partly crystallised if its cations' strongest Bragg peak is over half a perfect crystal's. Glassy ones have 0.15 to 0.4 of it, and some lie between.", "The hybrid's gaps of these glasses can miss those of real films by about 2 eV either way. Silica's is 9.9 eV against a measured 8.9 (Afanas'ev and Stesmans, 2000).", "The quick quench leaves defects in some films, such as molecules of water, or silicon with under four anions."], "caution": "Some of these results are doubtful; see the notes after them.", "this_stack": {"electron_barrier_ev": 3.385, "hole_barrier_ev": -0.023, "r2scan_gap_at_one_k_point_ev": 1.059}, "mean_of_all_stacks": {"electron_barrier_ev": 3.419, "hole_barrier_ev": -0.062, "percent_with_a_gap": 100.0}, "partly_crystallised": false, "strongest_bragg_peak_of_the_cations": 0.39, "closest_pair_across_without_hydrogen": {"atoms": "S–O", "angstrom": 2.94}, "hydrogens_on_no_anion": 0, "oxygens_with_two_or_more_hydrogens": 0, "quench_ps": 15.0, "structure_from_learned_potential": {"lattice_angstrom": [[11.0, 0.0, 0.0], [-5.5, 9.526, 0.0], [0.0, 0.0, 23.356]], "sites_fractional": [["Mo", 0.1886, 0.6584, 0.0685], ["S", 0.8558, 0.3246, 0.0029], ["S", 0.8565, 0.3223, 0.1338], ["Mo", 0.3542, 0.9906, 0.0695], ["S", 0.0217, 0.6582, 0.0018], ["S", 0.0223, 0.6589, 0.1355], ["Mo", 0.1887, 0.1572, 0.0684], ["S", 0.8568, 0.8256, 0.0018], ["S", 0.8567, 0.8255, 0.1347], ["Mo", 0.3529, 0.4888, 0.067], ["S", 0.0228, 0.1579, 0.0013], ["S", 0.0228, 0.1583, 0.1355], ["Mo", 0.5212, 0.825, 0.068], ["S", 0.1872, 0.4917, 0.001], ["S", 0.1893, 0.4912, 0.1347], ["Mo", 0.5222, 0.3246, 0.0683], ["S", 0.189, 0.9904, 0.0023], ["S", 0.1882, 0.9917, 0.1356], ["Mo", 0.6894, 0.6575, 0.0681], ["S", 0.3556, 0.3227, 0.0013], ["S", 0.3568, 0.3256, 0.1338], ["Mo", 0.8563, 0.9923, 0.0686], ["S", 0.522, 0.657, 0.002], ["S", 0.5188, 0.6551, 0.1324], ["Mo", 0.6876, 0.1558, 0.069], ["S", 0.3548, 0.8258, 0.002], ["S", 0.3556, 0.8245, 0.1356], ["Mo", 0.8556, 0.4919, 0.0685], ["S", 0.5212, 0.1568, 0.0028], ["S", 0.5225, 0.1589, 0.1356], ["Mo", 0.0232, 0.8253, 0.0687], ["S", 0.6886, 0.4904, 0.0015], ["S", 0.6885, 0.4907, 0.1343], ["Mo", 0.0244, 0.3239, 0.0681], ["S", 0.6899, 0.9927, 0.0019], ["S", 0.6873, 0.989, 0.1348], ["Y", 0.7698, 0.4609, 0.5249], ["O", 0.5277, 0.3001, 0.2906], ["O", 0.7338, 0.9003, 0.3486], ["Pr", 0.3841, 0.4341, 0.5198], ["Y", 0.8603, 0.9112, 0.2724], ["O", 0.0472, 0.0947, 0.3117], ["Pr", 0.8573, 0.4081, 0.6929], ["O", 0.1447, 0.4871, 0.7805], ["Y", 0.8044, 0.7226, 0.651], ["Y", 0.1294, 0.0998, 0.589], ["O", 0.1867, 0.9753, 0.4009], ["Y", 0.2072, 0.6928, 0.7346], ["Y", 0.4269, 0.7491, 0.4712], ["O", 0.3861, 0.6259, 0.2691], ["O", 0.6184, 0.0592, 0.67], ["O", 0.9358, 0.2524, 0.7168], ["O", 0.2594, 0.5019, 0.4488], ["Pr", 0.022, 0.439, 0.432], ["O", 0.082, 0.6696, 0.3828], ["O", 0.4655, 0.9923, 0.2932], ["Y", 0.3109, 0.8792, 0.37], ["O", 0.4908, 0.0927, 0.4115], ["O", 0.0132, 0.9531, 0.6697], ["Pr", 0.5598, 0.5286, 0.2515], ["O", 0.9163, 0.0188, 0.7826], ["Y", 0.5339, 0.1066, 0.7506], ["O", 0.1926, 0.2549, 0.7373], ["O", 0.9859, 0.1802, 0.6107], ["O", 0.7419, 0.9071, 0.6068], ["O", 0.5876, 0.5976, 0.6057], ["O", 0.855, 0.7225, 0.3102], ["O", 0.4255, 0.7389, 0.7816], ["Y", 0.1465, 0.3666, 0.6678], ["O", 0.0052, 0.5724, 0.5045], ["O", 0.2, 0.1667, 0.5004], ["O", 0.1043, 0.443, 0.3336], ["O", 0.799, 0.4784, 0.8719], ["Pr", 0.7413, 0.795, 0.5256], ["Y", 0.361, 0.0743, 0.4893], ["O", 0.2317, 0.3186, 0.853], ["O", 0.9331, 0.3125, 0.8671], ["O", 0.9122, 0.8786, 0.4492], ["Y", 0.7035, 0.1012, 0.4209], ["Y", 0.5522, 0.8496, 0.2921], ["O", 0.5166, 0.0805, 0.5491], ["O", 0.4467, 0.1094, 0.8555], ["Y", 0.9464, 0.2308, 0.3154], ["Y", 0.7254, 0.7169, 0.3907], ["Pr", 0.504, 0.7484, 0.6496], ["O", 0.6906, 0.6858, 0.8437], ["O", 0.6968, 0.3122, 0.775], ["Y", 0.7255, 0.5291, 0.7922], ["O", 0.8502, 0.4302, 0.253], ["O", 0.5062, 0.4411, 0.7701], ["O", 0.2741, 0.8316, 0.4724], ["O", 0.6984, 0.804, 0.7145], ["Y", 0.0257, 0.247, 0.8023], ["O", 0.9437, 0.1915, 0.408], ["Y", 0.0823, 0.0985, 0.4195], ["Y", 0.0185, 0.5404, 0.8484], ["O", 0.4229, 0.7578, 0.3744], ["O", 0.7692, 0.0775, 0.2599], ["Y", 0.4113, 0.0277, 0.6282], ["O", 0.3219, 0.8109, 0.6551], ["Y", 0.3216, 0.4956, 0.3571], ["Pr", 0.1692, 0.6986, 0.5765], ["O", 0.3602, 0.6617, 0.5587], ["O", 0.1768, 0.8409, 0.2807], ["O", 0.977, 0.617, 0.7649], ["Y", 0.8565, 0.0347, 0.6869], ["Y", 0.0282, 0.7591, 0.4541], ["O", 0.3068, 0.2773, 0.3808], ["O", 0.3972, 0.1664, 0.6922], ["O", 0.7604, 0.2624, 0.3494], ["O", 0.7919, 0.5682, 0.4309], ["Y", 0.4786, 0.4074, 0.6783], ["O", 0.5631, 0.6445, 0.4663], ["Y", 0.9877, 0.6335, 0.3019], ["O", 0.3036, 0.3541, 0.2657], ["O", 0.8758, 0.6954, 0.5636], ["Pr", 0.1659, 0.0398, 0.7481], ["O", 0.5265, 0.3385, 0.4918], ["Y", 0.68, 0.8658, 0.8047], ["O", 0.1996, 0.7145, 0.8802], ["Y", 0.6498, 0.1956, 0.2688], ["O", 0.7779, 0.3515, 0.5996], ["O", 0.2985, 0.919, 0.767], ["O", 0.5484, 0.5424, 0.3467], ["O", 0.2262, 0.9631, 0.5719], ["O", 0.787, 0.2807, 0.4795], ["Pr", 0.2824, 0.1423, 0.3044], ["Y", 0.3912, 0.8706, 0.8504], ["Pr", 0.5873, 0.3518, 0.3939], ["O", 0.292, 0.3128, 0.6106], ["O", 0.7236, 0.5273, 0.6932], ["O", 0.5635, 0.8441, 0.8911], ["Pr", 0.7061, 0.2425, 0.8751], ["O", 0.6309, 0.0365, 0.8125], ["Y", 0.3583, 0.5075, 0.7902], ["O", 0.6484, 0.94, 0.4876], ["O", 0.0937, 0.5414, 0.6567], ["O", 0.6601, 0.763, 0.2389], ["Pr", 0.7437, 0.1352, 0.5682], ["O", 0.3658, 0.5307, 0.6939], ["H", 0.3067, 0.5894, 0.2439], ["H", 0.8681, 0.443, 0.2124], ["H", 0.2454, 0.3585, 0.2362], ["H", 0.2485, 0.8606, 0.2525], ["H", 0.2271, 0.3258, 0.8938], ["H", 0.5429, 0.7681, 0.9168], ["H", 0.3887, 0.1464, 0.8685], ["H", 0.7087, 0.682, 0.8837]]}, "structure_after_r2scan": {"lattice_angstrom": [[11.0, 0.0, 0.0], [-5.5, 9.526, 0.0], [0.0, 0.0, 23.356]], "sites_fractional": [["Mo", 0.1975, 0.6147, 0.0658], ["S", 0.8627, 0.2807, 0.0003], ["S", 0.8656, 0.2805, 0.1336], ["Mo", 0.3642, 0.9471, 0.0666], ["S", 0.0297, 0.6132, 0.9989], ["S", 0.0327, 0.6161, 0.1334], ["Mo", 0.1979, 0.1135, 0.0654], ["S", 0.8641, 0.7816, 0.9994], ["S", 0.8644, 0.7805, 0.1334], ["Mo", 0.363, 0.446, 0.0642], ["S", 0.0297, 0.1135, 0.9993], ["S", 0.0323, 0.1147, 0.1335], ["Mo", 0.5313, 0.7828, 0.0661], ["S", 0.1953, 0.4474, 0.9984], ["S", 0.1985, 0.4476, 0.1322], ["Mo", 0.5313, 0.2813, 0.0659], ["S", 0.1982, 0.9463, 0.9986], ["S", 0.1976, 0.948, 0.133], ["Mo", 0.6974, 0.6143, 0.066], ["S", 0.3647, 0.2792, 0.9976], ["S", 0.3648, 0.2807, 0.1312], ["Mo", 0.8637, 0.9477, 0.0671], ["S", 0.5316, 0.6155, 0.9985], ["S", 0.5274, 0.6127, 0.1308], ["Mo", 0.6987, 0.1136, 0.0677], ["S", 0.3636, 0.7815, 0.9993], ["S", 0.3642, 0.7809, 0.1335], ["Mo", 0.8641, 0.4483, 0.0672], ["S", 0.5336, 0.1139, 0.0004], ["S", 0.5314, 0.1154, 0.1341], ["Mo", 0.0313, 0.781, 0.0659], ["S", 0.6984, 0.4479, 0.9995], ["S", 0.6956, 0.4476, 0.1339], ["Mo", 0.0308, 0.2808, 0.0661], ["S", 0.6995, 0.9497, 0.9998], ["S", 0.6966, 0.9464, 0.1342], ["Y", 0.7674, 0.4723, 0.5267], ["O", 0.5302, 0.3107, 0.2894], ["O", 0.7242, 0.9042, 0.3482], ["Pr", 0.3855, 0.4495, 0.5231], ["Y", 0.8537, 0.9254, 0.2742], ["O", 0.0447, 0.1108, 0.3114], ["Pr", 0.8546, 0.4284, 0.6924], ["O", 0.1352, 0.5089, 0.78], ["Y", 0.7977, 0.7384, 0.6503], ["Y", 0.1223, 0.1147, 0.5875], ["O", 0.1827, 0.9899, 0.4016], ["Y", 0.2003, 0.7138, 0.7339], ["Y", 0.427, 0.7703, 0.4743], ["O", 0.3833, 0.6169, 0.2727], ["O", 0.6122, 0.0657, 0.6684], ["O", 0.9299, 0.2695, 0.7156], ["O", 0.2511, 0.5121, 0.4562], ["Pr", 0.02, 0.4537, 0.4333], ["O", 0.0759, 0.6789, 0.3836], ["O", 0.4619, 0.9969, 0.2924], ["Y", 0.3056, 0.8903, 0.3724], ["O", 0.4881, 0.1051, 0.4106], ["O", 0.0105, 0.9712, 0.6688], ["Pr", 0.5498, 0.5299, 0.2543], ["O", 0.9158, 0.0397, 0.7812], ["Y", 0.529, 0.113, 0.7476], ["O", 0.1926, 0.2832, 0.738], ["O", 0.979, 0.1953, 0.6093], ["O", 0.7387, 0.919, 0.6068], ["O", 0.58, 0.6097, 0.6032], ["O", 0.8496, 0.7298, 0.3087], ["O", 0.4184, 0.7589, 0.7786], ["Y", 0.14, 0.3851, 0.6655], ["O", 0.0026, 0.586, 0.5069], ["O", 0.1998, 0.1844, 0.5003], ["O", 0.1229, 0.4602, 0.3351], ["O", 0.7956, 0.5031, 0.8712], ["Pr", 0.7316, 0.8026, 0.5253], ["Y", 0.3579, 0.0929, 0.4882], ["O", 0.2253, 0.3471, 0.8541], ["O", 0.9293, 0.3331, 0.8677], ["O", 0.9071, 0.8906, 0.4507], ["Y", 0.7042, 0.1162, 0.4215], ["Y", 0.5406, 0.8481, 0.2934], ["O", 0.509, 0.089, 0.5473], ["O", 0.4401, 0.1112, 0.8743], ["Y", 0.9514, 0.2543, 0.3146], ["Y", 0.7261, 0.7263, 0.3913], ["Pr", 0.4993, 0.7703, 0.6509], ["O", 0.7207, 0.7236, 0.8434], ["O", 0.6849, 0.3243, 0.775], ["Y", 0.7229, 0.5517, 0.7902], ["O", 0.8765, 0.4292, 0.2546], ["O", 0.5039, 0.4708, 0.7706], ["O", 0.2687, 0.8447, 0.4724], ["O", 0.6962, 0.8204, 0.715], ["Y", 0.0201, 0.2671, 0.8011], ["O", 0.9409, 0.2073, 0.4066], ["Y", 0.0783, 0.1134, 0.4204], ["Y", 0.0138, 0.5601, 0.8484], ["O", 0.4146, 0.7661, 0.3764], ["O", 0.7719, 0.0898, 0.2606], ["Y", 0.4066, 0.0486, 0.6262], ["O", 0.3188, 0.8362, 0.6571], ["Y", 0.3325, 0.5148, 0.3696], ["Pr", 0.1705, 0.7213, 0.5765], ["O", 0.3637, 0.6883, 0.561], ["O", 0.1735, 0.857, 0.283], ["O", 0.9699, 0.6357, 0.7638], ["Y", 0.8529, 0.0515, 0.6862], ["Y", 0.023, 0.7706, 0.4564], ["O", 0.3067, 0.2923, 0.3823], ["O", 0.3955, 0.1845, 0.693], ["O", 0.7595, 0.2807, 0.3509], ["O", 0.7914, 0.579, 0.4314], ["Y", 0.4721, 0.4257, 0.6789], ["O", 0.5535, 0.6564, 0.4634], ["Y", 0.9855, 0.645, 0.3026], ["O", 0.3088, 0.3421, 0.2483], ["O", 0.8714, 0.7105, 0.5632], ["Pr", 0.1626, 0.062, 0.7457], ["O", 0.5244, 0.3514, 0.4925], ["Y", 0.6804, 0.8828, 0.8042], ["O", 0.1962, 0.7277, 0.8851], ["Y", 0.6477, 0.2023, 0.2712], ["O", 0.7676, 0.3591, 0.6013], ["O", 0.2961, 0.9425, 0.772], ["O", 0.5499, 0.5497, 0.3492], ["O", 0.22, 0.9774, 0.5713], ["O", 0.7868, 0.2937, 0.4806], ["Pr", 0.2797, 0.1538, 0.3071], ["Y", 0.3876, 0.8844, 0.8516], ["Pr", 0.59, 0.364, 0.3948], ["O", 0.2848, 0.3257, 0.6115], ["O", 0.7159, 0.5419, 0.6923], ["O", 0.5505, 0.837, 0.8898], ["Pr", 0.6981, 0.264, 0.8707], ["O", 0.624, 0.0502, 0.8145], ["Y", 0.3476, 0.5262, 0.788], ["O", 0.6488, 0.957, 0.4882], ["O", 0.0877, 0.5615, 0.6558], ["O", 0.6547, 0.7742, 0.2365], ["Pr", 0.7375, 0.1439, 0.5683], ["O", 0.3584, 0.5498, 0.692], ["H", 0.2819, 0.5735, 0.2696], ["H", 0.9047, 0.44, 0.215], ["H", 0.2371, 0.3637, 0.2381], ["H", 0.254, 0.8816, 0.2586], ["H", 0.2087, 0.3642, 0.893], ["H", 0.5347, 0.7524, 0.9083], ["H", 0.3727, 0.1405, 0.8824], ["H", 0.7482, 0.7121, 0.8812]]}, "definitions": "The barrier for holes is the channel's valence edge less the insulator's, and that for electrons is the insulator's conduction edge less the channel's. By our own rule, the glass's valence edge passes over one filled level for every 20 anions, which in oxides usually puts it 0.2 to 0.7 eV under the highest, and with nitrogen can put it further. Its conduction edge passes over up to as many empty levels that are spread over fewer than ten atoms.", "notes_on_the_results": {"caveats": ["Half or more of this design's stacks partly crystallised, so its mean barriers aren't those of a wholly amorphous insulator."]}, "run_times": ["r²SCAN and HSE06 on the channel in our DFT code, 2 runs (3 to 12 atoms): 8 to 30 s each on 16 vCPUs (AMD EPYC, Intel Xeon).", "melt, quench and vibrations of the glass with PET-MAD, 6 runs (100 atoms): 1,886 to 2,289 s each on 4 vCPUs (AMD EPYC).", "r²SCAN relaxation of the glass in our DFT code, 6 runs (100 atoms): 121 to 597 s each on 16 vCPUs (AMD EPYC, Intel Xeon).", "levels of the glass in our DFT code, once with HSE06 and twice with dielectric-dependent PBE0, 6 runs (100 atoms): 239 to 420 s each on 16 vCPUs (AMD EPYC, Intel Xeon).", "melt and quench of the film with PET-MAD, 16 runs (112 atoms): 1,310 to 2,266 s each on 4 vCPUs (AMD EPYC).", "relaxation of the sheet on the film with PET-MAD and D3, 16 runs (148 atoms): 244 to 1,147 s each on 4 vCPUs (AMD EPYC, Intel Xeon).", "r²SCAN+rVV10 relaxation of the stack in our DFT code, 16 runs (148 atoms): 97 to 391 s each on 16 vCPUs (AMD EPYC, Intel Xeon)."]}